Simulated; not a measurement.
{"formula": "LaRh5Si2", "space_group": "Immm", "property": "optical response and colour of a metal", "method": {"name": "r²SCAN", "program": "dft", "known_error": "In our tests on 21 metals, its reflectance near 633 nm missed the measured one by 4 percentage points in the median, but by 19 to 28 in copper, TiN and AuAl₂, and in an earlier test by 38 in VN."}, "notes": ["The spectrum is that of independent particles, without local fields or spin–orbit coupling. The free electrons' damping isn't calculated, but taken as 0.1 eV. The transitions between bands are smeared by 0.1 eV, and their lifetimes, which would smooth peaks and dips, are left out.", "A reflectance is a flat surface's at normal incidence, and the colour is that of its mirror reflection in daylight. They and ε are means over polarisations. The film is free-standing and has that mean ε, and the sunlight is AM1.5G. The sphere is far smaller than the wavelength, and a value for a range is a mean over photon energy.", "r²SCAN misplaces the f levels of La, so the transitions from or to them are unreliable.", "The lowest plasmon is taken as the first energy at which ε₁ rises through zero with an ε₂ under 2, or under 5 if that zero is sharp. The strongest peak of energy loss can lie far higher. Over 8 eV ε₁ often grazes zero, so the plasmon can be many eV wide, and another zero could have counted. Its energy hasn't been tested against measurement."], "values": {"unscreened_plasma_energy_of_free_electrons_eV": 3.83, "least_unscreened_plasma_energy_over_polarisations_eV": 3.38, "polarisation_of_plasmon_and_onset": "along a", "lowest_plasmon_eV": 20.37, "interband_onset_eV": null, "reflectance_percent": {"450 nm": 54, "550 nm": 57, "633 nm": 59, "650 nm": 59}, "permittivity_at_633_nm": {"ε1": -3.3, "ε2": 22}, "interband_ε2": {"0.5 eV": 62, "0.75 eV": 53, "1 eV": 55, "1.25 eV": 41, "1.5 eV": 29, "2 eV": 21, "3 eV": 14, "5 eV": 6.6}, "plasmonic_quality_−ε1/ε2_at_633_nm": 0.15, "colour_CIELAB": {"L*": 80, "a*": 0, "b*": 2, "C*": 2}, "sunlight_absorbed_by_an_opaque_piece_percent": 38, "daylight_through_a_10_nm_film_percent": 21, "width_of_hyperbolic_range_eV": 0.0, "absorption_of_a_small_sphere_in_water_um2_per_um3": {"400 to 700 nm": 14, "700 to 1350 nm": 4.4}, "mean_interband_ε2_from_800_to_2500_nm": 47}, "structure": {"cell": {"a": 3.885, "b": 6.691, "c": 9.887}, "sites": [["La", "2a", 0, 0, 0], ["Rh", "2d", 0.5, 0, 0.5], ["Rh", "8l", 0, 0.1997, 0.3509], ["Si", "4j", 0.5, 0, 0.268]], "relaxed_in": "r²SCAN", "starting_structure": "a calculated one from the Alexandria database"}, "ground_state": {"method": "r²SCAN", "program": "dft", "energy_above_hull_meV_per_atom": 17, "magnetic_order": "none"}, "notes_on_the_results": {"notes": ["The free electrons' plasma energy is 3.83 eV (4.3 along a, 3.7 along b and 3.4 along c). The plasmon is given for light polarised along a, where the crystal conducts best. That polarisation's ε₁ first rises through zero at 0.83 eV, but with an ε₂ of 40 that is too damped to count as a plasmon. The lowest zero that is sharp, or has little loss, is the plasmon at 20.37 eV.", "For light polarised along a, the ε₂ of the transitions between bands is already over 1 at 0.3 eV, the lowest energy that is looked at, so no onset is given. A clear window, in which it stays under 1 just above the plasmon, is looked for only where the plasmon lies under 5 eV.", "At 633 nm, by axis, ε is −1.5 + 21i along a, −12 + 22i along b and 3.6 + 23i along c. Depending on the polarisation, it reflects 56% along a, 67% along b and 53% along c, a contrast of 14 points.", "The absorption of a small sphere of it in water has no strong, clear peak between 0.5 and 5 eV, but rises to 72 μm² per μm³ by 5 eV. The sphere's plasmon needs ε₁ near −3.5 and a small ε₂.", "From 5.08 eV to 6.70 eV, ε₁ is negative for one polarisation and positive for another, and that is the widest of several such stretches. But to count as hyperbolic it has to be larger in size than ε₂ in both, and no such range is 0.05 eV wide. Within that stretch it comes nearest at 5.44 eV, where ε is −1.9 + 6.6i along a, −2.1 + 5.9i along b and 0.39 + 6.0i along c."]}, "run_times": {"this_property": ["r²SCAN single point with independent-particle optics (8 atoms, 540 k-points, 76 empty bands): 48 min on 4 vCPUs (AMD EPYC)."]}}